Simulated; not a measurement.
{"formula": "CuAgGa4", "space_group": "P4/mmm", "property": "plasma frequency and Fermi velocity", "method": {"name": "r²SCAN", "program": "The DFT code and BoltzTraP2 26.3.1", "known_error": "In our tests on 28 metals, its plasma frequencies missed the measured ones by 13% in the median and were mostly too high, most of all in the magnets Fe and FeSn, at 1.7 and 2.6 times the measured."}, "notes": ["BoltzTraP2 interpolated the bands from 195 irreducible k-points. The sums over the Fermi surface are at 300 K, without spin–orbit coupling. The plasma frequency is Drude's, unscreened. All electrons are taken to have one mean free path λ, which isn't calculated. Correlations that make electrons heavier are left out."], "structure": {"cell": {"a": 4.081, "c": 6.299}, "sites": [["Cu", "1a", 0, 0, 0], ["Ag", "1d", 0.5, 0.5, 0.5], ["Ga", "4i", 0, 0.5, 0.2246]], "relaxed_in": "r²SCAN", "starting_structure": "a calculated one from the Alexandria database"}, "values": {"plasma_frequency_eV": 7.21, "rms_fermi_velocity_1e5_m_per_s": 11.3, "resistivity_times_mean_free_path_1e-16_ohm_m2": 11.1, "lowest_plasma_frequency_eV": 6.26, "highest_plasma_frequency_eV": 7.65, "resistivity_times_mean_free_path_along_best_axis_1e-16_ohm_m2": 9.96, "resistivity_times_mean_free_path_along_worst_axis_1e-16_ohm_m2": 14.4}, "ground_state": {"method": "r²SCAN", "program": "dft", "energy_above_hull_meV_per_atom": 35, "magnetic_order": "none"}, "notes_on_the_results": {"notes": ["The plasma frequency is 7.65 eV in the ab plane and 6.26 along c, with a root mean square of 7.21. On their own k-mesh, these sums have 0.27 states per eV and atom at the Fermi level.", "The resistivity times λ is 9.96 × 10⁻¹⁶ Ω m² in the ab plane and 14.4 along c, with a harmonic mean of 11.1."]}, "run_times": {"this_property": ["r²SCAN single point with band energies, 3 runs (6 atoms, 392 k-points): from 10 s (bands at 75 k-points) to 21 s (bands at 320 k-points) on 4 vCPUs (AMD EPYC), summing to 42 s.", "BoltzTraP2, band interpolation and Boltzmann transport, 2 runs (6 atoms, 6 bands): 12 s (75 irreducible k-points) and 12 s (195 irreducible k-points) on 4 vCPUs (Intel Xeon).", "Together these used 4.4 vCPU-minutes."]}}